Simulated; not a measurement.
{"formula": "Tl2MnTeO6", "space_group": "P-31c", "property": "refractive index and optical absorption", "method": {"name": "r²SCAN+U+rVV10 by independent particles, moved to HSE06's gap, without excitons, local fields, phonons or spin–orbit coupling", "program": "dft", "known_error": "We have no test on magnets, and in our tests on 54 other crystals with direct gaps over 1.2 eV, it missed the refractive index measured below the gap by 3% on average."}, "notes": ["Spin–orbit coupling, which is left out, narrows the band gap by an estimated 0.06 eV, and may move the onsets by as much.", "The onsets share the error of HSE06's gap. In our tests on 44 magnetic insulators of 3d metals, HSE06 missed the measured gap, mostly an edge of absorption, by 0.7 eV on average, and was usually too wide.", "The remaining notes are on the crystal's structure and ground state.", "In our tests on oxides, the gap in r²SCAN with a U missed measured ones by 0.5 eV on average, and was about as often too wide as too narrow.", "r²SCAN+U+rVV10 can choose the wrong magnetic order, or give one to a crystal that really has none."], "caution": "Some of these results are doubtful; see the notes after them.", "structure": {"cell": {"a": 5.101, "c": 14.402}, "sites": [["Tl", "4f", "1/3", "2/3", 0.5668], ["Mn", "2c", "1/3", "2/3", 0.25], ["Te", "2a", 0, 0, 0.25], ["O", "12i", 0.0484, 0.3369, 0.1757]], "relaxed_in": "r²SCAN+U+rVV10 (U = 1.7 eV on Mn)", "starting_structure": "a guess, made by putting other elements into another crystal's structure, and relaxing or resizing it with learned potentials"}, "values": {"refractive_index_at_long_wavelengths": 2.27, "electronic_permittivity": 5.14, "refractive_index_at_589_nm": 2.47, "refractive_index_at_589_nm_by_polarisation": {"across c": 2.51, "along c": 2.38}, "birefringence_at_long_wavelengths": 0.078, "birefringence_at_589_nm": 0.124, "abbe_number": null, "onset_of_direct_absorption_at_1_per_μm_eV": 2.3, "onset_above_band_gap_eV": 0.67, "onset_of_direct_absorption_at_10_per_μm_eV": 3.08, "direct_absorption_at_589_nm_per_μm": 0.5, "efficiency_of_an_ideal_solar_cell_0.5_μm_thick_by_direct_absorption_percent": 12.3}, "ground_state": {"method": "r²SCAN+U+rVV10", "program": "dft", "energy_above_hull_meV_per_atom": 0, "magnetic_order": "antiferromagnetic"}, "notes_on_the_results": {"notes": ["Every transition is moved up by 0.61 eV, which makes the least direct gap 2.02 eV, as in HSE06. The band gap in HSE06 is 1.63 eV, and without phonons nothing is absorbed between the two.", "The transition across r²SCAN+U+rVV10's least direct gap is forbidden or nearly so: its Kane energy 2|p|²/m is under 0.01 eV. The first transition at that point whose mean Kane energy is 1 eV or more lies 2.08 eV higher.", "Some polarisation reaches 1 per μm at 2.14 eV, and at 2.45 eV all of them do, a spread of 0.31 eV. By axis, it is first reached at 2.15 eV across c and 2.45 eV along c.", "Up to 9 eV, the mean ε₂, smoothed by 0.1 eV, has peaks of 4.8 at 4.4 eV, 7.2 at 5.4 eV and 6.8 at 6.6 eV.", "Light of 589 nm lies above the direct gap, so the index there is the real part of a complex one, which we haven't tested and which can change fast with the wavelength. The mean index rises by 0.1706 from 656 to 486 nm, for an Abbe number of 8.6, which doesn't count, since the crystal absorbs at or near those wavelengths.", "Sunlight (AM1.5G) offers 24.7 mA/cm² above the band gap of 1.63 eV, of which a film 500 nm thick on a mirror, with no reflection at its front, absorbs 10.2 by direct transitions. With only the radiative loss of a perfect absorber with that gap, a film's efficiency would be 12.3%. With so indirect a gap a real film also absorbs with a phonon's help, as silicon does, and could be far more efficient.", "In a magnet one shift for all transitions is crude, and those within an ion's own shell, which colour many such crystals, are missing. Local fields would lower the index and the absorption most for light polarised perpendicular to its layers. In our tests on four layered semiconductors, that index less the one within the layers was 0.2 to 0.6 too high, so a large birefringence may be half the real one, and a small one many times too small or of the wrong sign. If p, d or f levels of Tl and Te form a band edge, spin–orbit coupling mixes them, which can brighten a weak or forbidden transition, though not one that parity forbids, and can shrink the spread between polarisations.", "The order of its spins splits polarisations that the given structure makes alike, so the spread of the onsets is unsure, and the birefringence may owe something to that order."]}, "run_times": {"this_property": ["HSE06 single point with band energies (40 atoms, 18 k-points, bands at 7 k-points, spin-polarised): 3.4 min on 32 vCPUs (Intel Xeon).", "r²SCAN+U+rVV10 single point with independent-particle optics (40 atoms, 96 k-points, 338 bands, k·p interpolation between the k-points, spin-polarised): 8.3 min on 16 vCPUs (Intel Xeon).", "r²SCAN+U+rVV10 single point with independent-particle optics (40 atoms, 96 k-points, 1 k-point for the optics, 73 empty bands, spin-polarised): 3.7 min on 16 vCPUs (Intel Xeon).", "Together these used 5.0 vCPU-hours."]}}